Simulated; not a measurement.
{"formula": "Hf2ZnGe2", "space_group": "C2/m", "property": "plasma frequency and Fermi velocity", "method": {"name": "r²SCAN", "program": "The DFT code and BoltzTraP2 26.3.1", "known_error": "In our tests on 28 metals, its plasma frequencies missed the measured ones by 13% in the median and were mostly too high, most of all in the magnets Fe and FeSn, at 1.7 and 2.6 times the measured."}, "notes": ["BoltzTraP2 interpolated the bands from 16681 irreducible k-points. The sums over the Fermi surface are at 300 K, without spin–orbit coupling. The plasma frequency is Drude's, unscreened. All electrons are taken to have one mean free path λ, which isn't calculated. Correlations that make electrons heavier are left out."], "structure": {"cell": {"a": 10.269, "b": 3.87, "c": 9.663, "beta": 115.87}, "sites": [["Hf", "4i", 0.0159, 0, 0.1781], ["Hf", "4i", 0.1913, 0, 0.608], ["Zn", "4i", 0.3001, 0, 0.1738], ["Ge", "4i", 0.3583, 0, 0.9388], ["Ge", "4i", 0.4569, 0, 0.6058]], "relaxed_in": "r²SCAN", "starting_structure": "a calculated one from the Alexandria database"}, "values": {"plasma_frequency_eV": 2.35, "rms_fermi_velocity_1e5_m_per_s": 4.18, "resistivity_times_mean_free_path_1e-16_ohm_m2": 42.0, "lowest_plasma_frequency_eV": 1.95, "highest_plasma_frequency_eV": 2.72, "resistivity_times_mean_free_path_along_best_axis_1e-16_ohm_m2": 31.6, "resistivity_times_mean_free_path_along_worst_axis_1e-16_ohm_m2": 57.5}, "ground_state": {"method": "r²SCAN", "program": "dft", "energy_above_hull_meV_per_atom": 48, "magnetic_order": "none"}, "notes_on_the_results": {"notes": ["The plasma frequency is 2.72 eV at 7° from a, 2.31 at 7° from the normal to the ab plane and 1.95 along b, with a root mean square of 2.35. On their own k-mesh, these sums have 0.21 states per eV and atom at the Fermi level.", "The resistivity times λ is 31.6 × 10⁻¹⁶ Ω m² at 7° from a, 44.7 at 7° from the normal to the ab plane and 57.5 along b, with a harmonic mean of 42.0."]}, "run_times": {"this_property": ["r²SCAN single point with band energies, 22 runs (10 atoms, 288 k-points): from 9 s (bands at 134 k-points) to 1.9 min (bands at 1,981 k-points) on 16 vCPUs, summing to 15 min.", "BoltzTraP2, band interpolation and Boltzmann transport, 4 runs (10 atoms, 6 bands): from 6 s (134 irreducible k-points) to 53 s (2,683 irreducible k-points) on 4 vCPUs (AMD EPYC), summing to 73 s.", "BoltzTraP2, band interpolation and Boltzmann transport, 2 runs (10 atoms, 6 bands): 2.5 min (7,921 irreducible k-points) and 13 min (16,681 irreducible k-points) on 32 vCPUs (Intel Xeon).", "Together these used 13 vCPU-hours."]}}